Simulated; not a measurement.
{"formula": "WS2", "space_group": "P6_3/mmc", "property": "Raman spectrum", "method": {"name": "harmonic modes at Γ, from force constants by displacements in r²SCAN+rVV10, and Born charges and Raman tensors by perturbation theory in r²SCAN, with Placzek's formula for a powder's areas at 532 nm and 300 K, off resonance", "program": "The DFT code, with our own scripts for the modes, their symmetries and their areas", "known_error": "In our tests on 40 insulators, half of 110 measured Raman lines were met within 1.4%, and nine in ten within 7%; the line of largest area was the one that is measured strongest in 8 of 10 crystals (whose spectra we took from memory), and no efficiency was set against a measured one."}, "notes": ["Strongest means of largest area. Widths aren't calculated, and a narrow line may stand taller.", "The values leave out spin–orbit coupling.", "The remaining notes are on the crystal's structure and ground state.", "The gap in r²SCAN+rVV10 is typically 20 to 30% too narrow, by our tests."], "caution": "Some of these results are doubtful; see the notes after them.", "structure": {"cell": {"a": 3.17, "c": 12.492}, "sites": [["W", "2c", "1/3", "2/3", 0.25], ["S", "4f", "1/3", "2/3", 0.6249]], "relaxed_in": "r²SCAN+rVV10", "starting_structure": "a measured one from the Crystallography Open Database"}, "values": {"lines_allowed_by_symmetry": 4, "strongest_line_cm-1": 356, "strongest_line_percent_of_area": 59, "strongest_line_efficiency_1e-9_per_cm_per_sr": 2100, "total_efficiency_1e-9_per_cm_per_sr": 3500, "lines": [{"frequency_cm-1": 25, "symmetry": "E2g", "area_percent_of_strongest": null, "kinetic_energy_and_motion": "W 75%, S 25%"}, {"frequency_cm-1": 298, "symmetry": "E1g", "area_percent_of_strongest": "<1", "kinetic_energy_and_motion": "S 100%"}, {"frequency_cm-1": 356, "symmetry": "E2g", "area_percent_of_strongest": 100, "kinetic_energy_and_motion": "S 75%, W 25%; stretches W–S"}, {"frequency_cm-1": 427, "symmetry": "A1g", "area_percent_of_strongest": 69, "kinetic_energy_and_motion": "S 100%; stretches W–S"}], "optical_modes_by_where_symmetry_allows_them": {"Raman": "A1g + E1g + 2E2g", "infrared": "A2u + E1u", "neither Raman nor infrared": "2B1g + B2u + E2u"}, "mean_electronic_permittivity": 10.65}, "measured": ["The measured highest infrared-active phonon that isn't an LO mode is 438 cm⁻¹, at 300 K, by infrared reflectance, on a pressed pellet (Luttrell et al., arXiv:cond-mat/0601107, 2006).", "A measured frequency includes anharmonicity, which a harmonic one leaves out, and a mode that the measurement doesn't see can lie higher.", "Measured on WS2 (3R, R3m): electronic permittivity 19 (in the basal plane, 298 K, derived from reflectance at 0.83 um)."], "ground_state": {"method": "r²SCAN+rVV10", "program": "dft", "energy_above_hull_meV_per_atom": 0, "magnetic_order": "none"}, "notes_on_the_results": {"notes": ["Its lines under 50 cm⁻¹ aren't counted among the strongest, in the shares or in the efficiencies. They lie close to the laser's own line, and their areas go nearly as the inverse square of an unsure frequency. As calculated, and in percent of the strongest line above 50 cm⁻¹, the area is 8 at 25 cm⁻¹.", "With a least direct gap of only 1.90 eV in r²SCAN+rVV10, the Raman strengths are rough, and in our test a gap of 1.2 eV gave ZnO the wrong strongest line. They grow fast as a gap narrows, so any error in the gap shows in them, and a laser of 2.33 eV that is near the real gap, or above it, gives other strengths, by resonance.", "A separate calculation of its harmonic spectrum, by frozen waves, found no imaginary mode at its own wavevectors."]}, "run_times": {"this_property": ["r²SCAN+rVV10 finite-difference Γ-point phonons with their ground state (6 atoms, 243 k-points): 23 s on 16 vCPUs (Intel Xeon).", "r²SCAN DFPT permittivity and Born charges with their ground state (6 atoms, 243 k-points, 400-point k-mesh for the field's response in a reduced basis): 63 s on 4 vCPUs (AMD EPYC).", "r²SCAN DFPT Raman tensors and χ⁽²⁾ with their ground state (6 atoms, 98 k-points, 576-point k-mesh for the field's response in a reduced basis): 6.0 min on 16 vCPUs (AMD EPYC).", "Together these used 1.8 vCPU-hours."]}}